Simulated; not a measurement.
{"material": "amorphous SiO₂/largely crystalline HfO₂ with an oxide layer of 50% Eu and 50% Nb", "family": "dipole layers between amorphous silica and largely crystalline hafnia", "design": {"dopant": "Eu", "codopant": "Nb", "share": 50}, "added_cations_1e14_per_cm2": {"Eu": 3.63, "Nb": 3.63}, "method": "Learned potentials made this structure. NEP89 quenched the two films, and PET-MAD relaxed them, and then, with every mass set to 25 u, melted the middle of the stack at 5000 K, held it at 3200 K for 4.5 ps, cooled it to 1400 K in 9 ps and then to 100 K, and relaxed it. r²SCAN in VASP at 420 eV (PAW, Γ point, dipole correction) then relaxed it for up to 12 steps, towards 0.12 eV/Å. Atoms tagged 0 stayed where the potentials put them, and those tagged 2 moved as one body. A threshold shift is the vacuum step of a blank, which is the same stack with a layer of HfO₂, less this stack's. The learned potential is poor for open 4f shells, so it melted Y in place of Eu, and only the DFT relaxation tells the two apart. There Eu is trivalent, with its 4f electrons held in the core, so their levels are left out of the gap. Our DFT code has no PAW file of Eu, Gd or Yb with 4f in the core, so VASP calculated these cells. The undoped ones are our DFT code's.", "check_against_measurements": "This method missed its check: for six elements, differences between mean shifts were 0.32 V off, where 0.25 was allowed and predicting no change gives 0.44. That supports a large change's direction, and not its size. The other quantities are unchecked. No measured shift was compared for Eu. No measured shift was compared for Nb.", "limits": "There is no silicon channel, gate metal or fixed charge, and the layer was put at the interface by hand. The potentials have no explicit long-range electrostatics. PET-MAD's energies favour large dipoles more than r²SCAN's do, so it probably exaggerates differences between layers. The slab's free faces can set its gap. The melt's height is fixed by an assumed volume for each oxide, which the added thickness mostly repeats.", "note": "This is one small glass. Its step scatters from glass to glass by 0.6 to 1.2 V, depending on the layer, so only the mean of many is a prediction. A state's shares are of its weight inside VASP's PAW spheres, and another division would give other shares.", "zero_of_the_shifts": "The blank only adds HfO₂ to HfO₂, which should shift nothing, yet its vacuum step lies 0.26 ± 0.05 V from that of the stack with no layer, for an unknown cause. So the zero of these shifts is unsure by about that much, and those from the blank were mostly more negative than the measured ones. This layer's mean shift is negative from the blank and positive from the stack with no layer, so the calculation doesn't show which way it moves a threshold.", "threshold_shift_of_all_cells_V": {"mean": -0.213, "standard_error": 0.067, "cells": 127, "mean_from_the_stack_with_no_layer": 0.052}, "r2SCAN": {"vacuum_step_hafnia_less_silica_eV": 0.25, "slab_gap_eV": 3.332, "highest_filled_state_shares": {"O": 0.95, "Si": 0.0, "Hf": 0.05, "Nb": 0.0, "Eu": 0.0}, "lowest_empty_state_shares": {"O": 0.13, "Si": 0.0, "Hf": 0.08, "Nb": 0.79, "Eu": 0.0}, "threshold_shift_V": -1.589, "largest_force_left_eV_per_angstrom": 0.064, "dopants": {"Eu": {"effective_coordination_number": 6.0, "oxygen_bond_angstrom": 2.353, "share_of_its_oxygens_on_Si": 0.27, "share_of_its_oxygens_on_Hf": 0.73}, "Nb": {"effective_coordination_number": 4.66, "oxygen_bond_angstrom": 1.937, "share_of_its_oxygens_on_Si": 0.37, "share_of_its_oxygens_on_Hf": 0.42}}, "Si_O_Si_bridges": 41, "oxygens_on_one_Si": 13, "O_O_bonds": 0}, "structure_from_the_learned_potentials": {"cell_angstrom": [10.5, 10.5, 30.0], "elements": "O Si O O O O Si O O O Si O O O Si O O Si O Si O Si O O O Si O Si Si O Si Si O O O O Si O O O O O Si O O O O O Si Si Si Si O O O O O O O O Si O O Si Si Si O O Si O Si O Hf O O O Hf Hf Hf O O O Hf Hf O O O Hf Hf O O Hf O O O O Hf O O Hf Hf Hf O O O O O O Hf O Hf O O O O O Hf O Hf Hf O Hf O Hf O O O O O O Hf O Hf O O O O O Hf Hf O O O O O Nb Eu O O O O O Eu O O O Nb O Nb O Nb O O O O Eu O Eu", "tags": "101011110110010110111010100010111101110000100001001010100100000101101100222222211122122112121111122112221122211121212121212121212211221212111211111111111111111111111111", "positions_angstrom": [[4.671, 3.034, 11.606], [9.276, 6.598, 8.939], [4.549, 4.26, 19.088], [2.996, 5.014, 5.222], [7.866, 2.496, 11.105], [9.721, 9.062, 12.292], [9.778, 6.618, 14.472], [2.421, 10.331, 16.503], [1.563, 6.036, 6.953], [8.867, 6.122, 10.386], [0.577, 9.991, 12.131], [9.256, 2.443, 7.506], [2.486, 1.594, 8.946], [7.154, 9.811, 13.296], [8.118, 1.306, 7.395], [8.087, 10.273, 10.837], [3.833, 5.439, 12.16], [5.619, 5.34, 8.493], [3.375, 0.739, 11.347], [2.649, 0.14, 10.064], [7.371, 4.969, 12.119], [3.418, 9.474, 7.476], [4.334, 3.96, 14.296], [8.483, 7.932, 8.42], [7.147, 9.132, 17.158], [4.455, 5.193, 5.925], [5.246, 6.572, 5.562], [1.819, 4.564, 6.289], [5.979, 10.389, 14.274], [4.248, 5.209, 7.582], [4.746, 1.438, 11.843], [1.795, 3.101, 9.784], [1.856, 4.23, 13.318], [1.346, 2.622, 11.186], [0.328, 7.123, 8.885], [7.471, 7.758, 11.819], [8.109, 9.242, 12.097], [3.029, 4.12, 9.87], [0.644, 3.569, 8.793], [4.739, 2.2, 7.639], [10.146, 8.079, 6.511], [4.772, 8.794, 6.9], [8.228, 6.322, 11.844], [6.522, 4.073, 7.974], [7.016, 1.912, 6.361], [3.622, 9.763, 9.078], [6.17, 6.789, 8.02], [5.812, 0.849, 10.822], [5.922, 2.996, 6.883], [5.887, 7.631, 6.647], [7.334, 1.131, 10.409], [8.675, 8.676, 6.995], [0.036, 0.965, 12.5], [8.685, 10.321, 7.044], [1.218, 10.081, 10.526], [0.257, 4.085, 6.186], [2.465, 3.141, 6.81], [9.383, 6.374, 12.944], [2.119, 8.528, 7.329], [7.323, 1.287, 8.81], [10.026, 3.853, 7.64], [3.101, 0.407, 6.743], [5.366, 3.873, 5.623], [4.218, 4.453, 10.96], [0.922, 7.451, 7.392], [7.883, 3.446, 12.438], [6.949, 2.84, 13.574], [9.201, 5.213, 8.04], [3.247, 5.017, 13.644], [5.341, 5.206, 10.06], [3.167, 1.871, 7.491], [7.318, 8.254, 6.157], [9.693, 2.471, 23.249], [8.338, 9.475, 24.709], [3.087, 5.971, 24.719], [8.338, 5.97, 24.71], [9.706, 5.97, 23.242], [7.036, 4.218, 24.348], [9.706, 9.472, 23.24], [9.108, 0.965, 19.032], [9.814, 9.486, 17.171], [6.994, 2.359, 20.809], [1.791, 7.72, 24.349], [7.043, 7.721, 24.34], [7.096, 3.945, 18.843], [8.279, 0.735, 22.759], [5.888, 2.473, 24.777], [5.93, 5.789, 18.814], [8.019, 0.549, 20.696], [3.03, 4.213, 22.768], [3.02, 6.323, 14.555], [1.783, 0.723, 24.356], [1.828, 2.517, 20.579], [4.038, 9.542, 21.183], [4.072, 5.998, 21.137], [6.548, 1.024, 18.277], [3.421, 7.838, 20.284], [0.636, 2.471, 24.778], [5.558, 4.218, 22.964], [5.634, 2.514, 19.322], [1.417, 5.966, 16.094], [4.454, 5.971, 23.246], [0.31, 4.218, 22.966], [5.898, 5.976, 24.769], [9.419, 3.504, 12.962], [4.336, 2.396, 21.056], [3.042, 7.723, 22.764], [5.557, 0.725, 22.964], [4.441, 2.472, 23.255], [2.361, 4.376, 16.519], [3.058, 0.692, 20.381], [10.345, 6.266, 17.476], [5.899, 9.47, 24.77], [0.726, 2.515, 17.87], [5.568, 7.723, 22.952], [1.121, 2.047, 14.658], [7.036, 0.724, 24.348], [1.778, 5.155, 19.722], [4.453, 9.473, 23.248], [8.233, 0.612, 17.156], [3.079, 2.474, 24.737], [0.163, 6.204, 19.456], [8.28, 4.212, 22.76], [3.176, 4.215, 20.637], [0.646, 5.974, 24.773], [9.324, 9.489, 21.19], [3.087, 9.474, 24.72], [3.945, 1.442, 18.734], [0.31, 0.725, 22.965], [3.028, 0.735, 22.77], [1.457, 9.266, 17.935], [1.171, 0.324, 19.54], [1.785, 4.218, 24.355], [8.33, 2.473, 24.728], [9.67, 4.219, 19.169], [0.32, 7.722, 22.956], [0.657, 7.408, 14.661], [8.293, 7.723, 22.755], [8.238, 4.152, 20.588], [7.999, 7.909, 20.745], [6.852, 9.474, 20.438], [0.646, 9.468, 24.772], [7.39, 6.316, 17.516], [9.487, 5.973, 21.127], [9.054, 7.712, 19.086], [8.508, 7.922, 17.16], [2.639, 8.647, 14.76], [1.472, 7.828, 19.616], [8.82, 2.276, 16.5], [4.772, 7.357, 18.906], [10.056, 5.188, 15.234], [6.998, 6.03, 20.468], [8.735, 4.337, 17.008], [4.869, 9.434, 14.979], [3.271, 9.519, 18.882], [6.699, 0.772, 15.452], [5.698, 2.877, 15.067], [9.529, 2.485, 21.114], [0.271, 2.065, 19.531], [5.06, 1.0, 13.377], [0.622, 2.715, 13.067], [8.622, 7.426, 15.308], [6.545, 3.978, 16.165], [4.501, 1.87, 16.159], [1.775, 9.485, 13.035], [4.774, 10.356, 17.258], [2.134, 7.721, 16.842], [2.339, 2.269, 16.419]]}, "structure_after_r2SCAN": {"cell_angstrom": [10.5, 10.5, 30.0], "elements": "O Si O O O O Si O O O Si O O O Si O O Si O Si O Si O O O Si O Si Si O Si Si O O O O Si O O O O O Si O O O O O Si Si Si Si O O O O O O O O Si O O Si Si Si O O Si O Si O Hf O O O Hf Hf Hf O O O Hf Hf O O O Hf Hf O O Hf O O O O Hf O O Hf Hf Hf O O O O O O Hf O Hf O O O O O Hf O Hf Hf O Hf O Hf O O O O O O Hf O Hf O O O O O Hf Hf O O O O O Nb Eu O O O O O Eu O O O Nb O Nb O Nb O O O O Eu O Eu", "tags": "101011110110010110111010100010111101110000100001001010100100000101101100222222211122122112121111122112221122211121212121212121212211221212111211111111111111111111111111", "positions_angstrom": [[4.699, 3.001, 11.59], [9.276, 6.598, 8.939], [4.482, 4.223, 19.124], [2.996, 5.014, 5.222], [7.867, 2.439, 11.107], [9.721, 9.006, 12.226], [9.798, 6.536, 14.477], [2.39, 10.261, 16.541], [1.563, 6.036, 6.953], [8.89, 6.12, 10.386], [0.571, 9.943, 12.087], [9.256, 2.443, 7.506], [2.486, 1.594, 8.946], [7.179, 9.781, 13.283], [8.118, 1.306, 7.395], [8.069, 10.214, 10.802], [3.858, 5.389, 12.201], [5.619, 5.34, 8.493], [3.362, 0.745, 11.337], [2.641, 0.136, 10.061], [7.363, 4.92, 12.053], [3.418, 9.474, 7.476], [4.314, 3.87, 14.332], [8.483, 7.932, 8.42], [7.139, 9.126, 17.138], [4.455, 5.193, 5.925], [5.246, 6.572, 5.562], [1.819, 4.564, 6.289], [5.997, 10.343, 14.268], [4.248, 5.209, 7.582], [4.754, 1.405, 11.838], [1.785, 3.098, 9.802], [1.865, 4.179, 13.33], [1.312, 2.598, 11.184], [0.328, 7.123, 8.885], [7.459, 7.713, 11.81], [8.107, 9.196, 12.076], [3.032, 4.099, 9.888], [0.644, 3.569, 8.793], [4.739, 2.2, 7.639], [10.146, 8.079, 6.511], [4.772, 8.794, 6.9], [8.222, 6.281, 11.841], [6.522, 4.073, 7.974], [7.016, 1.912, 6.361], [3.622, 9.763, 9.078], [6.17, 6.789, 8.02], [5.8, 0.802, 10.801], [5.922, 2.996, 6.883], [5.887, 7.631, 6.647], [7.328, 1.085, 10.406], [8.675, 8.676, 6.995], [0.023, 0.908, 12.484], [8.685, 10.321, 7.044], [1.201, 10.074, 10.474], [0.257, 4.085, 6.186], [2.465, 3.141, 6.81], [9.359, 6.314, 12.955], [2.119, 8.528, 7.329], [7.323, 1.287, 8.81], [10.026, 3.853, 7.64], [3.101, 0.407, 6.743], [5.366, 3.873, 5.623], [4.231, 4.427, 10.979], [0.922, 7.451, 7.392], [7.866, 3.406, 12.43], [6.916, 2.814, 13.555], [9.201, 5.213, 8.04], [3.26, 4.946, 13.684], [5.326, 5.202, 10.054], [3.167, 1.871, 7.491], [7.318, 8.254, 6.157], [9.597, 2.456, 23.274], [8.242, 9.46, 24.735], [2.991, 5.956, 24.744], [8.241, 5.955, 24.736], [9.61, 5.954, 23.267], [6.94, 4.203, 24.373], [9.609, 9.457, 23.266], [9.055, 0.948, 19.069], [9.81, 9.451, 17.219], [6.935, 2.328, 20.832], [1.695, 7.705, 24.374], [6.946, 7.706, 24.366], [7.026, 3.93, 18.899], [8.183, 0.72, 22.784], [5.792, 2.458, 24.802], [5.854, 5.752, 18.842], [7.954, 0.52, 20.73], [2.933, 4.198, 22.793], [3.025, 6.249, 14.6], [1.687, 0.708, 24.381], [1.798, 2.487, 20.594], [3.966, 9.526, 21.218], [4.0, 5.979, 21.168], [6.533, 1.014, 18.309], [3.361, 7.821, 20.325], [0.539, 2.456, 24.804], [5.462, 4.203, 22.989], [5.579, 2.488, 19.358], [1.426, 5.935, 16.134], [4.357, 5.956, 23.272], [0.214, 4.203, 22.991], [5.802, 5.961, 24.794], [9.39, 3.488, 12.977], [4.272, 2.378, 21.084], [2.946, 7.708, 22.79], [5.461, 0.71, 22.99], [4.345, 2.457, 23.281], [2.38, 4.373, 16.595], [2.996, 0.677, 20.412], [10.327, 6.222, 17.508], [5.803, 9.454, 24.796], [0.552, 2.643, 17.86], [5.472, 7.707, 22.978], [1.128, 1.966, 14.687], [6.94, 0.709, 24.373], [1.691, 5.116, 19.808], [4.357, 9.458, 23.274], [8.217, 0.549, 17.213], [2.983, 2.459, 24.762], [0.099, 6.181, 19.502], [8.184, 4.197, 22.785], [3.121, 4.2, 20.679], [0.55, 5.959, 24.798], [9.249, 9.477, 21.216], [2.991, 9.459, 24.746], [3.915, 1.392, 18.775], [0.213, 0.71, 22.99], [2.932, 0.72, 22.795], [1.422, 9.223, 17.975], [1.152, 0.352, 19.464], [1.688, 4.203, 24.38], [8.234, 2.458, 24.753], [9.593, 4.228, 19.265], [0.224, 7.706, 22.981], [0.666, 7.348, 14.652], [8.197, 7.708, 22.78], [8.14, 4.152, 20.641], [7.953, 7.882, 20.777], [6.817, 9.44, 20.412], [0.549, 9.453, 24.797], [7.321, 6.31, 17.57], [9.416, 5.981, 21.168], [9.025, 7.671, 19.127], [8.5, 7.85, 17.179], [2.65, 8.626, 14.767], [1.42, 7.785, 19.633], [8.782, 2.162, 16.452], [4.725, 7.335, 18.952], [10.114, 5.114, 15.236], [6.934, 6.023, 20.476], [8.766, 4.241, 17.052], [4.91, 9.368, 14.968], [3.206, 9.466, 18.94], [6.707, 0.754, 15.424], [5.722, 2.802, 15.126], [9.454, 2.475, 21.15], [0.193, 2.108, 19.559], [5.063, 0.932, 13.356], [0.601, 2.671, 13.1], [8.632, 7.328, 15.315], [6.539, 3.961, 16.226], [4.518, 1.787, 16.224], [1.787, 9.419, 12.953], [4.795, 10.214, 17.35], [2.108, 7.68, 16.876], [2.324, 2.218, 16.527]]}, "run_times": ["melt and quench of 2 cells with the learned potential PET-MAD, 64 runs (168 atoms): 2,501 to 6,194 s each on 4 vCPUs (AMD EPYC, Intel Xeon).", "r²SCAN relaxation in VASP, 128 runs (168 atoms): 1,434 to 18,487 s each on 16 vCPUs (AMD EPYC, Intel Xeon).", "HSE06 single point in VASP, 4 runs (168 atoms): 1,682 to 2,807 s each on 16 vCPUs (AMD EPYC, Intel Xeon)."]}